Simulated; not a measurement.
{"formula": "Eu3S4", "space_group": "I-43d", "property": "the band gap in LAK, TASK, mTASK or HLE17, semilocal stand-ins for a hybrid", "method": {"name": "a meta-GGA made for gaps, starting from the crystal as relaxed in r²SCAN", "program": "VASP 6.6.1", "settings": {"functional": "mTASK"}, "run_in": "mTASK", "in_general": "Each meta-GGA is self-consistent on the ground state's structure and magnetic order, without spin–orbit coupling. Against measured gaps, our mean signed errors for s–p semiconductors and for insulators over 4.5 eV were: TASK +0.1 and −0.5 eV, mTASK +0.4 and +0.5, LAK −0.2 and −2.4, HLE17 −0.3 and −1.7, and r²SCAN −0.6 and −2.5. All were low for oxides with empty d shells, and TASK averaged −0.7 in oxides and fluorides. VASP gives the levels, and our own scripts find the band edges. Any check in GPAW calls Libxc through a wrapper of our own for LAK and HLE17, and makes some of its PAW files afresh.", "caveats": ["In an insulator, potentials of this kind put the f levels of Eu too near the Fermi level. So a real gap that involves them usually comes out too small, and is often missing where the shell holds electrons.", "The ground state's runs didn't search the filling of the open d or f shell, so a state of lower energy, perhaps with a gap, may have been missed."]}, "notes": ["In an insulator, potentials of this kind put the f levels of Eu too near the Fermi level. So a real gap that involves them usually comes out too small, and is often missing where the shell holds electrons."], "values": {"band_gap_in_mTASK_in_eV": 0, "excess_of_the_least_direct_gap_over_the_band_gap_in_mTASK_in_eV": null}, "structure": {"cell": {"a": 8.576}, "sites": [["Eu", "12a", 0.375, 0, 0.25], ["S", "16c", 0.0724, 0.0724, 0.0724]], "relaxed_in": "r²SCAN", "starting_structure": "a measured one from the Crystallography Open Database"}, "notes_on_the_results": {"notes": ["Band gap in mTASK, by VASP, on the structure and in the magnetic order that r²SCAN gave: none, as the valence and conduction bands overlap, by at least 0.10 eV. It is a half-metal, with a gap of 4.64 eV in the minority spin. It keeps the ground state's symmetry and order of moments, so a gapped state with the orbitals or the charges ordered otherwise would be missed.", "Band gap in r²SCAN itself, by our DFT code in the ground state: none, as the valence and conduction bands overlap, by at least 0.14 eV.", "Moments within atomic spheres in mTASK: Eu 6.53 μB (r²SCAN has 6.47), S 0.23 μB (r²SCAN has 0.19)."]}, "run_times": {"this_calculation": ["VASP, mTASK ground state and band-edge search, including its r²SCAN start (14 atoms, 5×5×5 k-mesh, spin-polarised): 43 min on 16 vCPUs (AMD EPYC)."]}}